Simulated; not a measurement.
{"formula": "Li", "space_group": "Fm-3m", "property": "phonon-limited electrical resistivity", "method": {"name": "Harmonic phonons and their coupling to the electrons by linear response in r²SCAN, without spin–orbit coupling, and then the Boltzmann equation, whose result our own script scales to the converged plasma energy", "program": "dft", "known_error": "In our tests it gave 0.8 to 1.4 times the measured resistivities of 15 elements, and over twice that of Cd."}, "notes": ["The mesh of phonons stands for a supercell 19 Å wide. The electrons' smearing of 0.4 eV, with which the phonons were calculated, can hide a weak charge-density wave. For the sums over the Fermi surface, the phonons and their coupling were interpolated onto a much denser mesh.", "The wire is a square one along an edge of the cubic cell, whose walls scatter every electron diffusely. Wires in other directions may differ: in our two tests on cubic metals, they gave up to 7% more in NiAl, and about twice as much in ReO₃.", "In our tests on 20 superconductors, λ in r²SCAN was typically 1.5 times the value inferred from experiment."], "structure": {"cell": {"a": 4.379}, "sites": [["Li", "4a", 0, 0, 0]], "relaxed_in": "r²SCAN", "starting_structure": "a measured one from the Crystallography Open Database"}, "values": {"resistivity_300K_microohm_cm": 8.7, "resistivity_rise_300K_percent_per_K": 0.38, "resistivity_77K_microohm_cm": 1.1, "resistivity_of_8nm_wire_along_best_of_three_axes_300K_microohm_cm": 19, "current_weighted_mean_free_path_300K_nm": 12, "drude_lifetime_300K_fs": 12, "electronic_thermal_conductivity_by_wiedemann_franz_300K_W_per_m_K": 84, "plasma_energy_eV": 6.9, "root_mean_square_fermi_speed_1e6_m_per_s": 0.9, "states_of_both_spins_at_fermi_level_per_eV_per_atom": 0.47, "electron_phonon_coupling_lambda": 0.37, "transport_electron_phonon_coupling": 0.38, "phonon_energy_below_which_half_of_the_transport_coupling_lies_meV": 21, "phonon_energy_below_which_half_of_the_resistivity_at_77K_lies_meV": 18}, "measured": ["Measured on Li (phase not stated): electron–phonon coupling constant 0.25 (point-contact (transport-like) lambda, free-electron model, point-contact spectroscopy).", "Measured on Li (phase not stated): electron–phonon coupling constant 0.45 (point-contact (transport-like) lambda, free-electron model, point-contact spectroscopy).", "Measured on Li (Im-3m): plasma energy 6.4 eV (Drude fit to optical data).", "Measured on Li (Im-3m): resistivity 9.47 μΩ cm (298 K).", "Measured on Li (bcc, Im-3m): resistivity 8.5 μΩ cm (273 K, limit for highest purity, annealed).", "Measured on Li (bcc, Im-3m): resistivity 8.55 μΩ cm (273 K)."], "ground_state": {"method": "r²SCAN", "program": "dft", "energy_above_hull_meV_per_atom": 0, "magnetic_order": "none"}, "notes_on_the_results": {"notes": ["In μΩ cm, the resistivity is 1207 times the transport coupling, λ_tr, over the square of the plasma energy in eV, times 0.93 for how fully 300 K excites the phonons, and times 0.97 for the rest: the current favours the states that scatter least, and the bands change within kT of the Fermi level. The rise with temperature and the value at 77 K are by Ziman's formula, which at 77 K lay 10 to 80% above the full Boltzmann equation in our tests.", "The mean free path isn't scaled to the converged plasma energy, and its convergence with the mesh for the Fermi surface wasn't checked. With an eighth of the points on the mesh for the Fermi surface, the resistivity comes out within 1%, and the wire's differs by under 1%. The full mesh's density of states is within 3% of the converged one. There were 2 runs, in which the phonons' mesh, the k-points and the Fermi surface's mesh stood for supercells of the following widths. At 15, 46 and 118 Å, the softest phonons depended much on their interpolation, and λ was 0.37. The run at 19, 56 and 136 Å gave this result."]}, "run_times": {"this_property": ["r²SCAN single point (1 atom, 432 k-points): 2 s on 4 vCPUs (AMD EPYC).", "r²SCAN relaxation, 2 runs (1 atom, 2 steps): 3 s (16×16×16 k-mesh) and 5 s (21×21×21 k-mesh) on 4 vCPUs.", "r²SCAN DFPT electron–phonon coupling with its ground state, Boltzmann resistivity and Eliashberg equations, 2 runs (1 atom): 47 s (15×15×15 k-mesh, 5×5×5 q-mesh, 38×38×38 fine k- and q-mesh) and 65 s (18×18×18 k-mesh, 6×6×6 q-mesh, 44×44×44 fine k- and q-mesh) on 16 vCPUs (Intel Xeon).", "Together these used 31 vCPU-minutes."]}}